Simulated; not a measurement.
{"formula": "Ba2PdPtO6", "space_group": "P-3m1", "property": "dielectric response", "method": {"name": "r²SCAN perturbation theory, at 0 K", "program": "dft", "known_error": "In our tests against measurements, in r²SCAN, electronic permittivities over 5, in transition metals' compounds, were typically 16% too high (12 crystals)."}, "notes": ["The indices and the reflectance, at normal incidence, hold well below the gap and above the vibrations, and the polarisability is by Clausius and Mossotti's relation. A single permittivity is a mean over directions, and the single index and the reflectance follow from the mean electronic permittivity. The principal indices are listed lowest first, and the birefringence is their spread.", "Tensors have x along a and y in the plane of a and b, and a Born tensor is that of the atom at its site's listed position, with a row for each direction of the field.", "The listed frequencies are harmonic, at Γ and transverse, with each degenerate set given once, and a negative one is imaginary. Stability away from Γ wasn't calculated.", "The values leave out spin–orbit coupling.", "The remaining notes are on the crystal's structure and ground state.", "In our tests on compounds of Rh, Ir, Pd, Pt or Au with oxygen or a halogen, the gap in r²SCAN was typically 30 to 50% narrower than HSE06's, which may itself be too wide."], "values": {"static_permittivity": null, "electronic_permittivity": 5.11, "ionic_permittivity": null, "refractive_index": 2.26, "principal_refractive_indices": [2.035, 2.035, 2.652], "birefringence": 0.617, "reflectance_below_the_gap": 0.149, "electronic_polarisability_Å3_per_formula_unit": 20.8, "static_permittivity_tensor": null, "electronic_permittivity_tensor": [[4.14, 0, 0], [0, 4.14, 0], [0, 0, 7.03]], "born_charges_e": [{"site": "Ba", "mean": 2.99, "tensor": [[3.23, 0, 0], [0, 3.23, 0], [0, 0, 2.5]]}, {"site": "Pd", "mean": 2.57, "tensor": [[1.48, 0, 0], [0, 1.48, 0], [0, 0, 4.75]]}, {"site": "Pt", "mean": 2.77, "tensor": [[1.42, 0, 0], [0, 1.42, 0], [0, 0, 5.46]]}, {"site": "O", "mean": -1.88, "tensor": [[-1.77, 0.36, 0.02], [0.36, -1.35, -0.01], [-0.01, 0.01, -2.53]]}], "infrared_active_frequencies_cm-1": [-54, 106, 171, 365, 388, 406, 455, 541, 593], "permittivity_that_each_adds": null, "other_optical_frequencies_cm-1": [51, 104, 140, 291, 315, 456, 476, 530, 603], "highest_polar_longitudinal_frequency_cm-1": 600}, "structure": {"cell": {"a": 5.691, "c": 5.366}, "sites": [["Ba", "2d", "1/3", "2/3", 0.2423], ["Pd", "1a", 0, 0, 0], ["Pt", "1b", 0, 0, 0.5], ["O", "6i", 0.1537, 0.8463, 0.7517]], "relaxed_in": "r²SCAN", "starting_structure": "a calculated one from the Alexandria database"}, "ground_state": {"method": "r²SCAN", "program": "dft", "energy_above_hull_meV_per_atom": 32, "magnetic_order": "none"}, "notes_on_the_results": {"notes": ["The static permittivity is too unsure to count as a result. A vibration at Γ is imaginary, at 54i cm⁻¹, so in r²SCAN the crystal would distort, unless zero-point motion or heat holds it. The ions' response holds only at a minimum. Moving the atoms along the vibration at 54i cm⁻¹ would lower the space group to P3m1. From the electrons and the real vibrations alone, the static permittivity would be 12.4 in the plane of a and b and 11.4 along c, with a mean of 12.1. That leaves out a polar vibration that came out imaginary or at zero, so a real crystal's value may be far higher for a field along that vibration's dipole.", "The lowest optical vibration's kinetic energy is 59% Ba, 19% Pt, 11% O and 11% Pd, and the highest one's 100% O.", "The structure's symmetry forbids piezoelectricity."]}, "run_times": {"this_property": ["r²SCAN DFPT Γ-point phonons, permittivity and Born charges with their ground state (10 atoms, 5×5×5 k-mesh, further k-points of its own for the field's response): 17 s on 16 vCPUs (Intel Xeon)."]}}